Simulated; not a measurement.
{"formula": "GdCuOTe", "space_group": "P4/nmm", "property": "orbital make-up of the electronic states", "method": {"name": "r²SCAN, with Löwdin's projections of the states", "program": "our DFT code", "known_error": "In our tests on 61 crystals, our DFT code and VASP agreed within 0.05 eV on a centre and 1 point on a share nine times in ten, but another choice of orbitals often changes a share by 10 to 60% of itself, and typically moves a centre by 0.1 eV, or by 0.3 for an early metal's d and 0.7 for a metal's p."}, "notes": ["Our DFT code projects the states on free atoms' orbitals, made orthogonal by Löwdin's method, and our own script averages over energy, so counts and shares are approximate.", "A shell's centre is the mean energy of the middle 80% of its filled states, over all its element's atoms, and its marks are the means around their 10% and 90% points. Its count includes its share of the bonds, so a formally empty shell has one too.", "What a shell has below the lowest energy that is counted, as in the 2s bands of N, O and F, is left out, so its count can be short.", "r²SCAN puts Gd's filled 4f states about 3 eV too high, and its empty ones too low.", "Energies are from the valence-band top, and states are counted down to −12 eV, or −17 for Te 5s. A shell may have gaps between its marks, so its centre is a mean and needn't be a level. Weight in a distant band can pull a mark far out, and the centre too.", "The shares of the highest filled and the lowest empty state are means over any states that are degenerate with them. Those within 0.3 eV can differ, since a flatter band nearby can outweigh that state.", "The rest of the states lies in shells that aren't named, such as most elements' outer s, or in no orbital, as between the atoms. Most metals' empty p shells aren't projected on, so their neighbours' counts and shares take in part of that weight.", "The d shell of Gd is wide enough to take in part of the neighbours' states, so its weight in the filled states can be too high.", "These states are calculated without spin–orbit coupling, which would split Gd 4f and Te 5p.", "The remaining notes are on the crystal's structure and ground state.", "The gap in r²SCAN is typically 20 to 30% too narrow, by our tests.", "With spin–orbit coupling a gap in r²SCAN is usually too narrow, so it needn't be nearer the real one than the gap without.", "r²SCAN can choose the wrong magnetic order, or give one to a crystal that really has none."], "structure": {"origin_choice": 2, "cell": {"a": 4.021, "c": 9.378}, "sites": [["Gd", "2c", 0.25, 0.25, 0.3818], ["Cu", "2a", 0.75, 0.25, 0], ["O", "2b", 0.75, 0.25, 0.5], ["Te", "2c", 0.25, 0.25, 0.8167]], "relaxed_in": "r²SCAN", "starting_structure": "a calculated one from the Open Quantum Materials Database"}, "values": {"filled_shells": {"Gd 5d": {"electrons_per_atom": 1.4, "centre_eV": -4.69, "lower_mark_eV": -6.9, "upper_mark_eV": -2.0}, "Gd 4f": {"electrons_per_atom": 7.1, "centre_eV": -5.28, "lower_mark_eV": -5.6, "upper_mark_eV": -4.7}, "Cu 3d": {"electrons_per_atom": 9.8, "centre_eV": -2.53, "lower_mark_eV": -3.8, "upper_mark_eV": -1.3}, "O 2p": {"electrons_per_atom": 4.8, "centre_eV": -4.55, "lower_mark_eV": -5.8, "upper_mark_eV": -3.3}, "Te 5s": {"electrons_per_atom": 1.7, "centre_eV": -11.91, "lower_mark_eV": -12.4, "upper_mark_eV": -8.8}, "Te 5p": {"electrons_per_atom": 4.8, "centre_eV": -3.42, "lower_mark_eV": -5.6, "upper_mark_eV": -0.8}}, "shares_within_0.3_eV_of_the_valence_band_top_percent": {"Te 5p": 58, "Cu 3d": 29, "Gd 5d": 7, "O 2p": 2, "Gd 4f": 1, "the rest": 2}, "shares_within_0.3_eV_of_the_conduction_band_bottom_percent": {"Gd 4f": 84, "Gd 5d": 8, "Te 5p": 1, "Cu 3d": 1, "Te 5s": 1, "the rest": 6}, "shares_of_the_highest_filled_state_percent": {"Te 5p": 61, "Cu 3d": 27, "Gd 5d": 5, "O 2p": 4, "Gd 4f": 1, "the rest": 1}, "shares_of_the_lowest_empty_state_percent": {"Gd 5d": 50, "Gd 4f": 18, "Cu 3d": 4, "O 2p": 3, "Te 5s": 3, "Te 5p": 1, "the rest": 21}}, "ground_state": {"method": "r²SCAN", "program": "our DFT code", "energy_above_hull_meV_per_atom": 33, "magnetic_order": "antiferromagnetic"}, "run_times": {"this_property": ["Our DFT code, r²SCAN single point with density of states (8 atoms, 108 k-points, 1,176-point k-mesh for the density of states, spin-polarised): 53 s on 16 vCPUs (Intel Xeon)."]}}